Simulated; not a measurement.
{"formula": "C15H22O", "space_group": "P2_1", "property": "refractive index and optical absorption", "method": {"name": "r²SCAN+rVV10 by independent particles, moved to HSE06's gap, without excitons, local fields, phonons or spin–orbit coupling", "program": "dft", "known_error": "In our tests on three crystals of molecules or rare-gas atoms the refractive index was 6 to 9% too high, partly because their relaxed cells are denser than the measured ones."}, "notes": ["Local fields, which are strong in a molecule or a molecular ion, would lower the index most along its bonds, and can halve the birefringence, though they hardly changed a carbonate's.", "The onsets rest on HSE06's gap, which is too narrow in such crystals, and leave out excitons, which lower a real edge and so take back much of that error, or reverse it. In our two tests, that gap lay 0.3 and 0.4 eV above the measured edge of absorption.", "Coordinates of k are in the reciprocal axes of the conventional cell.", "The remaining notes are on the crystal's structure and ground state.", "In a crystal of molecules, the gap in r²SCAN+rVV10 was typically 35 to 45% narrower than by G₀W₀ in our tests."], "caution": "Some of these results are doubtful; see the notes after them.", "structure": {"cell": {"a": 5.714, "b": 9.363, "c": 11.422, "beta": 96.78}, "sites": [["C", "2a", 0.0187, 0, 0.3812], ["C", "2a", 0.1409, 0.9029, 0.6212], ["C", "2a", 0.1616, 0.0031, 0.9291], ["C", "2a", 0.1787, 0.1246, 0.0088], ["C", "2a", 0.2123, 0.0533, 0.4426], ["C", "2a", 0.2322, 0.8712, 0.7499], ["C", "2a", 0.2508, 0.0026, 0.825], ["C", "2a", 0.286, 0.1521, 0.6471], ["C", "2a", 0.2882, 0.0177, 0.5704], ["C", "2a", 0.3195, 0.2682, 0.8463], ["C", "2a", 0.3393, 0.2431, 0.9794], ["C", "2a", 0.3743, 0.1305, 0.779], ["C", "2a", 0.3671, 0.1552, 0.3858], ["C", "2a", 0.3594, 0.5995, 0.2056], ["C", "2a", 0.4678, 0.3965, 0.8192], ["H", "2a", -0.0276, 0.0285, 0.2894], ["H", "2a", 0.0419, 0.4404, 0.3836], ["H", "2a", 0.0973, 0.4272, 0.5799], ["H", "2a", 0.0688, 0.9098, 0.9562], ["H", "2a", 0.1039, 0.1913, 0.6393], ["H", "2a", 0.1217, 0.7921, 0.7873], ["H", "2a", 0.1339, 0.2939, 0.8172], ["H", "2a", 0.1384, 0.8043, 0.5697], ["H", "2a", 0.2987, 0.3403, 0.026], ["H", "2a", 0.2656, 0.6793, 0.2522], ["H", "2a", 0.2876, 0.6015, 0.1128], ["H", "2a", 0.3118, 0.1628, 0.2913], ["H", "2a", 0.3194, 0.4946, 0.2399], ["H", "2a", 0.3596, 0.2624, 0.4237], ["H", "2a", 0.3926, 0.2359, 0.6132], ["H", "2a", 0.4012, 0.4925, 0.8586], ["H", "2a", 0.4085, 0.8238, 0.7528], ["H", "2a", 0.3478, 0.8833, 0.1449], ["H", "2a", 0.4625, 0.416, 0.7249], ["H", "2a", 0.4718, 0.9799, 0.5754], ["H", "2a", 0.4476, 0.6224, 0.5999], ["H", "2a", 0.5208, 0.2134, 0.0134], ["O", "2a", 0.0696, 0.1289, 0.0954]], "relaxed_in": "r²SCAN+rVV10", "starting_structure": "a measured one from the Crystallography Open Database"}, "values": {"refractive_index_at_long_wavelengths": 1.66, "electronic_permittivity": 2.75, "refractive_index_at_589_nm": 1.68, "refractive_index_at_589_nm_by_polarisation": {"along b": 1.63, "at 26° from a": 1.65, "at 19° from c": 1.77}, "birefringence_at_long_wavelengths": 0.12, "birefringence_at_589_nm": 0.14, "abbe_number": 37, "onset_of_direct_absorption_at_1_per_μm_eV": 4.75, "onset_above_band_gap_eV": 0.09, "onset_of_direct_absorption_at_10_per_μm_eV": 5.27, "direct_absorption_at_589_nm_per_μm": 0, "efficiency_of_an_ideal_solar_cell_0.5_μm_thick_by_direct_absorption_percent": 0.0}, "ground_state": {"method": "r²SCAN+rVV10", "program": "dft", "energy_above_hull_meV_per_atom": 111, "magnetic_order": "none"}, "notes_on_the_results": {"notes": ["Every transition is moved up by 1.18 eV, which makes the least direct gap 4.67 eV, as in HSE06. That is also its band gap, to within 0.02 eV.", "The transition across r²SCAN+rVV10's least direct gap, at a point near k = (0.37, 0, 0.35), is forbidden or nearly so: its Kane energy 2|p|²/m is under 0.01 eV. The first transition at that point whose mean Kane energy is 1 eV or more lies 0.82 eV higher.", "Some polarisation reaches 1 per μm at 4.72 eV, but from 5.78 to 6.18 eV none does, and only at 6.21 eV do they all. The first polarisation lies at 6° from c and the last nearly perpendicular to the ab plane, 18° apart. In between, the strongest absorption falls back to 0.00 per μm, at 5.78 eV.", "Up to 12 eV, the mean ε₂, smoothed by 0.1 eV, has peaks of 4.3 at 5.4 eV, 1.4 at 6.5 eV and 1.0 at 8.1 eV.", "A weaker band lies below the main absorption, and the onset at 1 per μm may be either's.", "The remaining notes are on the crystal's structure and ground state.", "Its volume ends 6% smaller than in the measured structure from which it began. The calculation leaves out thermal and zero-point expansion."]}, "run_times": {"this_property": ["HSE06 single point with band energies (76 atoms, 12 k-points, bands at 7 k-points): 31 s on 32 vCPUs (Intel Xeon).", "r²SCAN+rVV10 single point with independent-particle optics (76 atoms, 45 k-points, 250 bands, k·p interpolation between the k-points): 79 s on 16 vCPUs (Intel Xeon).", "r²SCAN+rVV10 single point with independent-particle optics (76 atoms, 45 k-points, 1 k-point for the optics, 101 empty bands): 49 s on 16 vCPUs (Intel Xeon).", "Together these used 51 vCPU-minutes."]}}